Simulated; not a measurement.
{"series": "Crystals of M(C9H14Si)2 (C9H14Si is C[Si](C)(C)c1ccccc1)", "what_changes": "the metal M, or the crystal's form", "about": "These values are gathered from the members' own records, and the series may have further members that aren't given here. A pair of members is compared in the methods that have both. The methods disagree on it if two put it in opposite orders, each by more than any stated margin, and it's otherwise too close to tell if one is within that margin. Signs are counted likewise. A percentage is null where the mean size is within the margin. Agreement between methods doesn't show that they're right.", "quantities": [{"quantity": "the static energy of sublimation, in kJ/mol", "methods_and_checks": ["Plane-wave PAW DFT in VASP 6.6.1, at 520 eV, without spin–orbit coupling. rev-vdW-DF2 relaxed the crystal, with its cell and in its starting symmetry unless a mode at Γ proved clearly unstable, and the free molecule. r²SCAN-D4, r²SCAN+rVV10 and, in all but the dearest crystals, PBE0-D4 are single points on those structures. The compound is taken to stay this crystal and to evaporate whole: melting, other crystal forms, the loss of a ligand and decomposition weren't calculated, so a value doesn't show that it can be sublimed. In a check against measurements, rev-vdW-DF2 met our marks for enthalpies and temperatures, but missed our mark for changes between like compounds. They're mostly halides, carbonyls, cyclopentadienyls and β-diketonates, with no amide or alkoxide. Some vibrations, single points and gases' shapes were redone after its first scores. On 69 measured crystals the enthalpy's mean error was 13% in rev-vdW-DF2, 13% in r²SCAN-D4, 19% in r²SCAN+rVV10 and 11% in PBE0-D4, with biases of +8%, +3%, +17% and +3%. Part of that is the measurements', as two of one compound differ by 13% on average, in the 39 that have several. In rev-vdW-DF2 the change between 92 like pairs was off by 14 kJ/mol (81% of its mean size), with the right sign in 40 of the 53 changes of 10 kJ/mol or more. On 29, the kelvins at which a measured pressure is reached were off by 8%, 12%, 8% and 12%, in that order of methods, and the pressures by a mean 1.0, 1.6, 1.0 and 1.7 powers of ten. For the 16 metal-organics, hypothetical packings included, log10 of the calculated pressure over the measured one averaged +1.2, +1.9, +0.1 and +2.4, and 9 M(acac)3's entropies of sublimation were 12 to 20% too high, which r²SCAN+rVV10's high enthalpies offset. Hypothetical packings were off by 24% in 25 enthalpies and 15% in 6 temperatures, in rev-vdW-DF2. The worst temperature, ZrBr4's, was off by -44%."], "members": [{"member": "Cr(C9H14Si)2 in P2_12_12_1, COD 2211547", "rev-vdW-DF2": 122.1, "r²SCAN-D4": 109.1, "r²SCAN+rVV10": 125.4, "PBE0-D4": 107.8}, {"member": "Mo(C9H14Si)2 in P2_12_12_1, hypothetical, packed as its analogue in COD 2211547", "rev-vdW-DF2": 127.5, "r²SCAN-D4": 114.1, "r²SCAN+rVV10": 131.0, "PBE0-D4": 112.9}, {"member": "W(C9H14Si)2 in P2_12_12_1, hypothetical, packed as its analogue in COD 2211547", "rev-vdW-DF2": 128.4, "r²SCAN-D4": 115.1, "r²SCAN+rVV10": 132.1, "PBE0-D4": 114.9}], "agreement": {"margin": 2.0, "all methods": {"on_each_member's_sign": {"agree": 3, "disagree": 0}, "on_each_pair's_order": {"agree": 2, "disagree": 0, "too_close_to_tell": 1}}, "r²SCAN-D4 against rev-vdW-DF2": {"on_each_member's_sign": {"agree": 3, "disagree": 0}, "on_each_pair's_order": {"agree": 2, "disagree": 0, "too_close_to_tell": 1}, "mean_difference": -13.2, "mean_absolute_difference_as_percent_of_the_mean_size": 10.5, "mean_absolute_difference_in_changes_between_members_as_percent_of_their_mean_size": 6.3}, "r²SCAN+rVV10 against rev-vdW-DF2": {"on_each_member's_sign": {"agree": 3, "disagree": 0}, "on_each_pair's_order": {"agree": 2, "disagree": 0, "too_close_to_tell": 1}, "mean_difference": 3.5, "mean_absolute_difference_as_percent_of_the_mean_size": 2.8, "mean_absolute_difference_in_changes_between_members_as_percent_of_their_mean_size": 6.3}, "PBE0-D4 against rev-vdW-DF2": {"on_each_member's_sign": {"agree": 3, "disagree": 0}, "on_each_pair's_order": {"agree": 2, "disagree": 0, "too_close_to_tell": 1}, "mean_difference": -14.1, "mean_absolute_difference_as_percent_of_the_mean_size": 11.2, "mean_absolute_difference_in_changes_between_members_as_percent_of_their_mean_size": 17.5}}}]}